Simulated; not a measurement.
{"formula": "V2WFe", "space_group": "P4/mmm", "property": "magnetic ground state among collinear orders", "method": {"name": "r²SCAN", "program": "dft", "known_error": "On metals of V to Ni other than oxides and halides in our tests, it told rightly whether a magnet has a net moment or is an antiferromagnet in 82 of 96, made strong magnets' net moments 14% too large on average, and gave moments to 13 of 22 that have no magnetic order. Its competing phases and elements may have used any of our builds. Put on one zero, their energies agreed within 0.13 meV per atom in nine of ten, but about one magnetic run in fifty ended in another state."}, "notes": ["The moments are spins alone, and a site's is that within a sphere whose radius is about 0.4 of its atom's shortest bond.", "The values with spin–orbit coupling rest on a further run, with no atom moved and the spins started along c. All the others leave it out.", "The polarisation is averaged over about 0.1 eV.", "Moments that are too large can reverse the polarisation's sign, as they do in iron.", "r²SCAN puts the magnetic metals Cr, Fe and Co too low in energy beside many of their compounds, so one that has been made can seem unstable, most of all where that element is among its competing phases.", "In our tests r²SCAN made most magnetic metals' net moments too large, a few by over half. A weak moment can be several times too large, and even a large one may not be real."], "caution": "Some of these results are doubtful; see the notes after them.", "structure": {"cell": {"a": 3.028, "c": 5.923}, "sites": [["V", "2g", 0, 0, 0.2564], ["W", "1c", 0.5, 0.5, 0], ["Fe", "1d", 0.5, 0.5, 0.5]], "relaxed_in": "r²SCAN", "starting_structure": "a calculated one from the Alexandria database"}, "values": {"magnetic_order": "ferrimagnetic", "kind_of_order_is_decided_in_this_method": true, "net_moment_μB_per_formula_unit": 0.64, "magnetisation_T": 0.14, "site_moments_μB": {"V": -0.83, "W": 0.31, "Fe": 2.38}, "spin_polarisation_at_fermi_level_percent": 30, "with_spin_orbit": {"sizes_of_spin_moments_μB": {"V": 0.83, "W": 0.3, "Fe": 2.38}, "net_spin_moment_μB_per_formula_unit": 0.64}, "without_it_on_the_same_k_points": {"sizes_of_spin_moments_μB": {"V": 0.83, "W": 0.31, "Fe": 2.38}, "net_spin_moment_μB_per_formula_unit": 0.64}, "list_of_orders": [{"order": "parallel spins on Fe with V opposed", "energy_meV_per_magnetic_atom": 0}, {"order": "spins opposed in all of the Fe–V pairs at 2.58 Å, none of the Fe–Fe pairs at 3.03 Å, 1/5 of the V–V pairs at 3.03 Å and all of the Fe–Fe pairs at 5.92 Å", "energy_meV_per_magnetic_atom": 9.5}, {"order": "spins opposed in all of the Fe–V pairs at 2.58 Å, 1/4 of the Fe–Fe pairs at 3.03 Å, 1/3 of the V–V pairs at 3.03 Å and all of the Fe–Fe pairs at 5.92 Å (0.7 μB on only half of the V)", "energy_meV_per_magnetic_atom": 65}]}, "ground_state": {"method": "r²SCAN", "program": "dft", "energy_above_hull_meV_per_atom": 54}, "notes_on_the_results": {"notes": ["By their coarse meshes of k-points, the list's energies can be several meV off.", "Spins are opposed in all of the Fe–V pairs at 2.58 Å and in none of the V–V pairs at 2.89 Å.", "This is the lowest state found from 22 collinear starts. The list's distances and energies, per V or Fe atom, are from rougher runs with fewer k-points, on the structure relaxed from parallel spins. The order that ends lowest has all of Fe–V at 2.58 Å, none of Fe–Fe at 3.03 Å, none of V–V at 3.03 Å and none of Fe–Fe at 5.92 Å opposed. The list leaves out further states, from +84 up."]}}